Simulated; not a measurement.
{"formula": "Fe2CrTi3(PO4)6", "space_group": "P1", "property": "a calculation that gave no result", "of": {"calculation": "the electrons' response", "settings": {"functional": "hse06"}}, "method": {"name": "the electrons' response in HSE06, for the crystal as relaxed in r²SCAN+U (U = 2.5 eV on Fe, 1 eV on Cr and 1.4 eV on Ti)", "program": "dft"}, "notes": ["The remaining notes are on the crystal's structure and ground state.", "In our tests on oxides, the gap in r²SCAN with a U missed measured ones by 0.5 eV on average, and was about as often too wide as too narrow.", "r²SCAN+U can choose the wrong magnetic order, or give one to a crystal that really has none.", "With a U, an order of the d orbitals can distort a crystal far more than it really does."], "caution": "The crystal's structure or ground state is in some doubt; see the notes after the results.", "structure": {"cell": {"a": 8.428, "b": 8.503, "c": 8.503, "alpha": 60.65, "beta": 60.88, "gamma": 60.9}, "sites": [["Fe", "1a", 0, 0, 0], ["Fe", "1a", 0.4968, 0.4983, 0.4992], ["Cr", "1a", 0.639, 0.6397, 0.64], ["Ti", "1a", 0.1444, 0.1458, 0.1462], ["Ti", "1a", 0.3585, 0.3583, 0.3572], ["Ti", "1a", 0.8554, 0.8542, 0.8538], ["P", "1a", 0.0376, 0.4564, 0.7521], ["P", "1a", 0.2523, 0.9543, 0.5466], ["P", "1a", 0.4543, 0.7526, 0.0346], ["P", "1a", 0.5479, 0.2516, 0.9554], ["P", "1a", 0.7521, 0.0359, 0.4549], ["P", "1a", 0.9526, 0.5455, 0.2528], ["O", "1a", 0.0049, 0.3827, 0.1853], ["O", "1a", 0.0605, 0.2615, 0.9148], ["O", "1a", 0.0888, 0.9327, 0.7415], ["O", "1a", 0.1083, 0.5122, 0.316], ["O", "1a", 0.1838, 0.0055, 0.3839], ["O", "1a", 0.2344, 0.4503, 0.593], ["O", "1a", 0.2564, 0.9138, 0.0589], ["O", "1a", 0.3135, 0.1108, 0.5128], ["O", "1a", 0.3854, 0.1817, 0.0067], ["O", "1a", 0.4106, 0.7594, 0.5555], ["O", "1a", 0.4498, 0.5923, 0.2282], ["O", "1a", 0.4885, 0.6949, 0.8766], ["O", "1a", 0.5137, 0.3123, 0.1116], ["O", "1a", 0.5535, 0.4116, 0.7617], ["O", "1a", 0.5932, 0.2305, 0.4472], ["O", "1a", 0.6129, 0.8266, 0.9857], ["O", "1a", 0.6943, 0.8776, 0.4881], ["O", "1a", 0.7444, 0.0887, 0.935], ["O", "1a", 0.7559, 0.5526, 0.4115], ["O", "1a", 0.8243, 0.9867, 0.6143], ["O", "1a", 0.8804, 0.4901, 0.6915], ["O", "1a", 0.9142, 0.0617, 0.2588], ["O", "1a", 0.9334, 0.7391, 0.0884], ["O", "1a", 0.9881, 0.6153, 0.8235]], "relaxed_in": "r²SCAN+U (U = 2.5 eV on Fe, 1 eV on Cr and 1.4 eV on Ti)", "starting_structure": "a calculated one from the Materials Project"}, "ground_state": {"method": "r²SCAN+U", "program": "dft", "energy_above_hull_meV_per_atom": 4, "magnetic_order": "ferrimagnetic", "kind_of_order_is_decided_in_this_method": false}, "notes_on_the_results": {"notes": ["It was stopped before it finished.", "The remaining notes are on the crystal's structure and ground state.", "The crystal's structure is within 0.1 Å of space group R3.", "The crystal's relaxation began in space group R3 with 36 atoms in the primitive cell, and didn't keep that symmetry.", "The magnetic order is undecided, since the lowest states are too close to rank with confidence."]}, "run_times": {"this_calculation": ["HSE06 single point, unfinished (36 atoms, 3×3×3 k-mesh, spin-polarised): 5.0 h on 16 vCPUs (Intel Xeon)."]}}